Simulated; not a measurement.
{"formula": "Ca4AsSe2Cl", "space_group": "I4/mmm", "property": "spin–orbit splittings at the band edges", "method": {"name": "r²SCAN with spin–orbit coupling", "program": "dft", "known_error": "In our tests on 11 semiconductors with no atom heavier than tellurium, r²SCAN's split-off energies were typically 5% under the measured ones (in Carrier and Wei, arXiv:cond-mat/0403409), while its gaps are usually too narrow, and its spin splittings have had only one test against measurement (Sakano et al., arXiv:1205.3005)."}, "notes": ["The bands, and so the gap, were made self-consistent with spin–orbit coupling, with no atom moved.", "The crystal has an inversion, which with time reversal keeps every level twofold, so no band's spins are split.", "Coordinates of k are in the reciprocal axes of the conventional cell.", "The remaining notes are on the crystal's structure and ground state.", "The gap in r²SCAN+rVV10 is typically 20 to 30% too narrow, by our tests."], "values": {"r²SCAN_gap_without_the_coupling_eV": 1.76, "r²SCAN_gap_with_the_coupling_eV": 1.7, "valence_top_at": "zone-boundary point k = (0, 0, 1)", "conduction_bottom_at": "Γ", "valence_spin_splitting_meV": 0, "valence_spin_splitting_coefficient_α_eV_Å": 0, "conduction_spin_splitting_meV": 0, "conduction_spin_splitting_coefficient_α_eV_Å": 0}, "structure": {"cell": {"a": 5.866, "c": 11.932}, "sites": [["Ca", "4c", 0, 0.5, 0], ["Ca", "4e", 0, 0, 0.2373], ["As", "2a", 0, 0, 0], ["Se", "4d", 0, 0.5, 0.25], ["Cl", "2b", 0, 0, 0.5]], "relaxed_in": "r²SCAN+rVV10", "starting_structure": "a calculated one from the Alexandria database"}, "ground_state": {"method": "r²SCAN+rVV10", "program": "dft", "energy_above_hull_meV_per_atom": 3, "magnetic_order": "none"}, "notes_on_the_results": {"notes": ["Without the coupling, neither edge is a threefold level that lies clear of the other bands, so no split-off energy is given."]}, "run_times": {"this_property": ["r²SCAN single point, 2 runs (8 atoms): 7 s (75 k-points) and 17 s (200 k-points) on 4 vCPUs (Intel Xeon).", "r²SCAN single point with band energies, 2 runs (8 atoms, 75 k-points): 15 s (bands at 19 k-points) and 23 s (bands at 49 k-points) on 4 vCPUs (Intel Xeon).", "r²SCAN+SOC single point with band energies (8 atoms, 75 k-points, with a search for the band edges over many further k-points): 18 s on 16 vCPUs (Intel Xeon).", "Together these used 8.9 vCPU-minutes."]}}